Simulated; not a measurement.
{"film": "amorphous Ga–Zn oxide (Ga:Zn = 1:5)", "defect": "one added H", "method": "Plane-wave PAW DFT in VASP 6.6.1, with the potentials In_d, Ga_d_GW, Zn, O and H, at 450 eV, in a periodic amorphous cell of about 72 metal atoms, made self-consistent at the one k-point (¼, ¼, ¼). Each run begins with a rough one in PBEsol, which in a charged cell gives a BRMIX warning, as it starts from neutral atoms. Every run is a single point at a structure that r²SCAN relaxed in our DFT code, in a cell that a learned potential had quenched. A defect's structure is a minimum from a search about one site. It needn't be the lowest there, nor its charge the stable one. The cell has one defect for about 100 O, and a uniform background cancels any charge. Its O are matched to the perfect film's by the least movement, which also names any vacant site, and a distance from the defect is from the nearest of that site and its H. r²SCAN and LAK are meta-GGAs, and HSE06 is a screened hybrid. A quadrupole coupling, as NMR sees it, is C_Q = eQV_zz/h, where V_zz is the largest principal value in size of the electric field gradient at the nucleus, with the atoms at rest and no spin. η is that tensor's asymmetry, from 0 to 1, and near 1 the sign of C_Q means little. Q is 2.85783 for ²H, −25.58 for ¹⁷O, 772 for ¹¹⁵In, 107 for ⁷¹Ga and 122 for ⁶⁷Zn, in mb (Pyykkö, Mol. Phys. 116, 1328, 2018), the last good to 8%. The cores are frozen, so their polarisation is left out. The atoms described are any H, any hydroxyl's O, the nearest metal to any H on metal and, where electrons are trapped, the nearby metal or pair of metals whose spheres gain most s electrons in r²SCAN. Beside an H, those must also match the metals that hold the electrons in our DFT code. If that leaves no O or no metal, the most changed one is added, which is that within 4 Å whose 1s level the defect moves most, up or down. In, Ga and Zn count as bonded to O within 2.65, 2.35 and 2.5 Å, and to H within 2.45, 2.2 and 2.25, and H to O within 1.3.", "film's_making": "The film is modelled by 7 cubic, periodic and stoichiometric cells of 150 atoms, with no surface and no hydrogen of their own. A learned potential cooled each from a melt, at 30 K/ps from 1,900 to 700 K, at no pressure. Most compositions were cooled more slowly, but those like this one then tend to crystallise. 1 more of this film's cells was dropped for beginning to crystallise. r²SCAN relaxed the cells to zero pressure, though a cube keeps a shear stress of about 1 GPa, and aged them: it put a vacancy (neutral, and +2) or a proton at each O, or a hydride beside each metal atom, relaxed, undid that and relaxed again, and kept any form that was over 0.04 eV lower with no O–O or metal–metal bond. A wider search can still find lower ones. A sputtered or ALD film isn't made so, and its structure may differ.", "known_errors": "Against PySCF's r²SCAN with all electrons in 11 small molecules, the gradients at In, Ga and Zn were on average 10 to 12% too small with the usual potentials, and 2 to 4% with semicore ones, which free the next s and p shells. With either they were about 4% too small at O, and 3% too large at H. In four cells of amorphous InGaZnO₄, semicore potentials raised In's by 10%, Ga's by 9% and Zn's by 4%. No value here is corrected for that. In five defects' cells with the usual potentials, a cutoff of 600 eV or four k-points moved an element's in r²SCAN by under 1% on average. No larger cell was tried, and no second code has repeated a film.", "lab_check": "Against seven measured couplings of Zn, Ga and O in crystalline oxides and hydroxides, r²SCAN's median miss was 20%, which misses our bar of 15%, LAK's 20% and HSE06's 18%. r²SCAN's were 20 to 26% too small at three Ga, 43% at the one Zn, and up to 17% too large at three O. With semicore potentials, which we tried afterwards, its median miss was 18%. We found none at In or H, or in a film.", "series": "Quadrupole couplings: added H atoms in amorphous Ga–Zn oxide (Ga:Zn = 1:5)", "cell": {"name": "cell 7, site 147", "atoms_with_no_defect": "Ga12 Zn60 O78", "side_Å": 12.29, "film's_density_g/cm³": 5.27}, "charge": "−1", "hydrogen_is": "H on metal", "atoms_within_4_Å_of_the_defect_or_described_below,_by_their_numbers_in_this_cell,_xyz_in_Å": "H 150: 0.00 0.00 0.00; Zn 46: 0.80 -0.37 1.35; Zn 55: -0.43 1.28 -0.89; O 130: -2.05 0.45 -1.50; O 79: -1.02 -0.41 2.48; O 128: 0.53 -2.34 1.28; O 101: 1.07 1.33 -2.15; Zn 53: -2.23 -1.35 -0.93; O 147: 2.74 -0.48 -0.07; Zn 34: 0.65 -0.53 -2.74; O 106: -0.46 -2.08 -1.94; O 94: -0.82 2.98 -0.07; Zn 38: 0.59 -3.06 -0.50; Zn 61: 2.77 1.15 -1.08; O 93: 2.02 0.48 2.56; Zn 62: -1.22 -2.32 2.16; Zn 39: -2.66 0.47 2.11; O 95: -2.51 -2.58 0.59; Zn 70: -1.20 2.88 1.89; Zn 18: 1.07 3.65 0.33", "about_this_form": ["This form came from a search for H on metal, which usually isn't the lowest at this charge: in r²SCAN a hydroxyl beside a metal–metal bond is often lower.", "The film doesn't go back once this defect is undone, so its changes include a lasting rearrangement."], "nuclei": [{"nucleus": "²H of atom 150", "is": "an H on metal", "neighbours_(and_how_many_O_each_metal_has)": "Zn at 1.61 Å (4 O), Zn at 1.62 Å (3 O); nearest O at 2.58 and 2.71 Å", "C_Q_MHz": {"r²SCAN": 0.095, "LAK": 0.097, "HSE06": 0.097}, "η": {"r²SCAN": 0.19, "LAK": 0.19, "HSE06": 0.2}}, {"nucleus": "¹⁷O of atom 147", "is": "the most changed O within 4 Å", "neighbours_(and_how_many_O_each_metal_has)": "Zn at 1.91 Å (4 O), Zn at 1.92 Å (4 O), Zn at 1.92 Å (4 O), Zn at 2.41 Å (4 O)", "from_the_defect_Å": 2.79, "in_the_perfect_film": "Zn at 1.96 Å (4 O), Zn at 2.00 Å (4 O), Zn at 2.02 Å (4 O), Zn at 2.03 Å (4 O)", "moved_from_there_Å": 0.23, "in_the_perfect_film_in_r²SCAN": {"C_Q_MHz": -2.32, "η": 0.75}, "C_Q_MHz": {"r²SCAN": 2.23, "LAK": 2.09, "HSE06": 2.33}, "η": {"r²SCAN": 0.38, "LAK": 0.47, "HSE06": 0.34}}, {"nucleus": "⁶⁷Zn of atom 46", "is": "the nearest metal to an H on metal", "neighbours": "O at 1.92, 2.00, 2.14 and 2.41 Å; H at 1.61 Å; nearest metal Zn at 2.92 Å", "from_the_defect_Å": 1.61, "in_the_perfect_film": "O at 1.97, 1.97, 2.02 and 2.02 Å; nearest metal Zn at 3.02 Å", "moved_from_there_Å": 0.34, "in_the_perfect_film_in_r²SCAN": {"C_Q_MHz": 19.4, "η": 0.28}, "C_Q_MHz": {"r²SCAN": -19.8, "LAK": -20.3, "HSE06": -20.8}, "η": {"r²SCAN": 0.6, "LAK": 0.62, "HSE06": 0.62}}], "other_atoms_within_4_Å": {"columns": "the atom (and its neighbours), its distance from the defect in Å, C_Q in MHz in the perfect film in r²SCAN, the same here in r²SCAN, LAK and HSE06, and η here in r²SCAN", "rows": ["Zn 55 (3 O and 1 H, was 4 O) 1.62 15.6 12.5 12.4 12.4 0.09", "O 130 (GaZn2) 2.57 3.82 4.72 4.36 4.93 0.37", "O 79 (Zn4) 2.71 -4.41 1.56 -1.56 1.60 0.93", "O 128 (Zn4) 2.72 1.06 -1.26 -1.27 -1.26 0.44", "O 101 (Zn4) 2.75 -2.59 -2.66 -2.51 -2.75 0.30", "Zn 53 (4 O, was 5 O) 2.77 -29.0 -26.6 -26.9 -27.7 0.95", "Zn 34 (4 O) 2.87 16.4 15.4 15.6 15.5 0.41", "O 106 (GaZn3) 2.89 -2.52 -2.57 -2.50 -2.72 0.67", "O 94 (Zn4) 3.09 -2.20 -1.82 -1.70 -1.85 0.76", "Zn 38 (4 O) 3.16 8.8 -15.0 -15.2 -15.6 0.93", "Zn 61 (4 O) 3.19 11.4 -14.8 -15.1 -15.4 0.56", "O 93 (Zn4) 3.30 -1.27 2.41 2.32 2.46 0.76", "Zn 62 (4 O) 3.40 28.5 -20.4 -20.7 -21.3 0.56", "Zn 39 (4 O) 3.43 -24.4 24.5 24.9 25.3 0.78", "O 95 (GaZn3) 3.64 2.83 3.43 3.33 3.52 0.70", "Zn 70 (4 O) 3.64 28.4 30.0 30.6 30.4 0.48", "Zn 18 (4 O) 3.82 22.4 18.7 19.1 19.1 0.74"]}, "run_times": ["r²SCAN ground state, with core levels and field gradients, in VASP, 2 runs (150 to 151 atoms): 408 to 501 s each on 16 vCPUs (AMD EPYC, Intel Xeon).", "LAK ground state, with core levels and field gradients, in VASP (151 atoms): 480 s on 16 vCPUs (AMD EPYC).", "HSE06 ground state, with core levels and field gradients, in VASP (151 atoms): 2,564 s on 16 vCPUs (AMD EPYC)."]}